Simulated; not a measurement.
{"formula": "C17H10N4O5", "space_group": "C2/c", "property": "orbital make-up of the electronic states", "method": {"name": "r²SCAN+rVV10, with Löwdin's projections of the states", "program": "our DFT code", "known_error": "In our tests on 61 crystals, our DFT code and VASP agreed within 0.05 eV on a centre and 1 point on a share nine times in ten, but another choice of orbitals often changes a share by 10 to 60% of itself, and typically moves a centre by 0.1 eV, or by 0.3 for an early metal's d and 0.7 for a metal's p."}, "notes": ["Our DFT code projects the states on free atoms' orbitals, made orthogonal by Löwdin's method, and our own script averages over energy, so counts and shares are approximate.", "A shell's centre is the mean energy of the middle 80% of its filled states, over all its element's atoms, and its marks are the means around their 10% and 90% points. Its count includes its share of the bonds, so a formally empty shell has one too.", "Energies are from the valence-band top, and states are counted down to −12 eV. A shell may have gaps between its marks, so its centre is a mean and needn't be a level. Weight in a distant band can pull a mark far out, and the centre too.", "The shares of the highest filled and the lowest empty state are means over any states that are degenerate with them. Those within 0.3 eV can differ, since a flatter band nearby can outweigh that state.", "The rest of the states lies in shells that aren't named, such as most elements' outer s, or in no orbital, as between the atoms.", "The remaining notes are on the crystal's structure and ground state.", "In a crystal of molecules, the gap in r²SCAN+rVV10 was typically 35 to 45% narrower than by G₀W₀ in our tests."], "caution": "Some of these results are doubtful; see the notes after them.", "values": {"filled_shells": {"C 2p": {"electrons_per_atom": 2.5, "centre_eV": -5.25, "lower_mark_eV": -9.5, "upper_mark_eV": -1.5}, "H 1s": {"electrons_per_atom": 0.6, "centre_eV": -6.55, "lower_mark_eV": -10.1, "upper_mark_eV": -3.5}, "O 2p": {"electrons_per_atom": 4.6, "centre_eV": -3.95, "lower_mark_eV": -8.3, "upper_mark_eV": -0.8}, "N 2p": {"electrons_per_atom": 3.2, "centre_eV": -4.9, "lower_mark_eV": -9.7, "upper_mark_eV": -0.5}}, "shares_within_0.3_eV_of_the_valence_band_top_percent": {"N 2p": 40, "O 2p": 34, "C 2p": 24, "the rest": 2}, "shares_within_0.3_eV_of_the_conduction_band_bottom_percent": {"C 2p": 65, "O 2p": 18, "N 2p": 13, "the rest": 3}, "shares_of_the_highest_filled_state_percent": {"N 2p": 40, "O 2p": 33, "C 2p": 26, "the rest": 2}, "shares_of_the_lowest_empty_state_percent": {"C 2p": 60, "N 2p": 19, "O 2p": 17, "the rest": 4}}, "structure": {"cell": {"a": 11.142, "b": 10.438, "c": 11.868, "beta": 109.57}, "sites": [["C", "4e", 0, 0.095, 0.25], ["C", "8f", 0.0444, 0.0938, 0.8909], ["C", "8f", 0.0786, 0.0255, 0.3595], ["C", "8f", 0.0836, 0.2735, 0.0357], ["C", "8f", 0.1156, 0.1479, 1.0006], ["C", "8f", 0.1848, 0.0905, 0.4378], ["C", "8f", 0.2133, 0.36, 0.8073], ["C", "8f", 0.2199, 0.081, 0.0794], ["C", "8f", 0.2448, 0.4615, 0.4537], ["H", "8f", 0.0391, 0.1443, 0.6659], ["H", "8f", 0.079, 0.3794, 0.6526], ["H", "8f", 0.1457, 0.4055, 0.1694], ["H", "8f", 0.1619, 0.4123, 0.395], ["H", "8f", 0.2106, 0.1824, 0.4101], ["O", "4e", 0, 0.2123, 0.25], ["O", "8f", 0.0093, 0.3399, 0.5223], ["O", "8f", 0.1223, 0.4283, 0.729], ["N", "8f", 0.1653, 0.3184, 0.1405], ["N", "8f", 0.2381, 0.2453, 0.7785]], "relaxed_in": "r²SCAN+rVV10", "starting_structure": "a measured one from the Crystallography Open Database"}, "ground_state": {"method": "r²SCAN+rVV10", "program": "our DFT code", "energy_above_hull_meV_per_atom": 240, "magnetic_order": "none"}, "notes_on_the_results": {"notes": ["What a shell has below the lowest energy that is counted, as in the 2s bands of N, O and F, is left out, so its count can be short. That limit may run through a band here, so the marks and centres of H 1s may depend on it.", "The remaining notes are on the crystal's structure and ground state.", "Its volume ends 6% smaller than in the measured structure from which it began. The calculation leaves out thermal and zero-point expansion."]}, "run_times": {"this_property": ["Our DFT code, r²SCAN+rVV10 single point with density of states (72 atoms, 48 k-points, 320-point k-mesh for the density of states): 2.9 min on 16 vCPUs (Intel Xeon)."]}}